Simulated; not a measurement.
{"formula": "Sn2H3CPO3Cl2", "space_group": "P-1", "property": "electric field gradients and quadrupole couplings", "method": {"name": "r²SCAN+rVV10", "program": "dft", "known_error": "In our tests on 74 crystals, 83 quadrupole couplings of various elements lay typically 10% from the measured ones, and within 25% four times in five, though small ones can be far off."}, "notes": ["The gradients are for atoms at rest. Vzz is the tensor's principal value of largest size. A coupling is the size of eQVzz/h, for the isotope's tabulated quadrupole moment Q (Stone, IAEA, INDC(NDS)-0833, 2021). A site's number counts its element's sites in the structure's order.", "Spin–orbit coupling is left out, which can move the gradients at and beside Sn. In our tests it moved some heavy elements' by next to nothing, and Bi's in Bi₂Se₃ by over half.", "Our tests had no ²H. Where water or a CH₃, NH₃ or NH₄ group turns, a measured coupling is an average, and can be far smaller.", "The remaining notes are on the crystal's structure and ground state.", "The gap in r²SCAN+rVV10 is typically 20 to 30% too narrow, by our tests."], "caution": "Some of these results are doubtful; see the notes after them.", "values": {"sites": {"Sn1": {"Vzz_1e21_V_per_m2": -20.7, "asymmetry": 0.56}, "Sn2": {"Vzz_1e21_V_per_m2": -19.9, "asymmetry": 0.45}, "H1": {"Vzz_1e21_V_per_m2": 2.79, "asymmetry": 0.03, "isotope": "2H", "quadrupole_coupling_size_MHz": 0.193, "highest_NQR_line_MHz": 0.146}, "H2": {"Vzz_1e21_V_per_m2": 2.77, "asymmetry": 0.01, "isotope": "2H", "quadrupole_coupling_size_MHz": 0.192, "highest_NQR_line_MHz": 0.144}, "H3": {"Vzz_1e21_V_per_m2": 2.78, "asymmetry": 0.01, "isotope": "2H", "quadrupole_coupling_size_MHz": 0.192, "highest_NQR_line_MHz": 0.144}, "C": {"Vzz_1e21_V_per_m2": 0.53, "asymmetry": 0.44}, "P": {"Vzz_1e21_V_per_m2": -3.95, "asymmetry": 0.41}, "O1": {"Vzz_1e21_V_per_m2": 8.97, "asymmetry": 0.4, "isotope": "17O", "quadrupole_coupling_size_MHz": 5.55, "highest_NQR_line_MHz": 1.62}, "O2": {"Vzz_1e21_V_per_m2": 9.06, "asymmetry": 0.43, "isotope": "17O", "quadrupole_coupling_size_MHz": 5.61, "highest_NQR_line_MHz": 1.63}, "O3": {"Vzz_1e21_V_per_m2": 7.21, "asymmetry": 0.99, "isotope": "17O", "quadrupole_coupling_size_MHz": 4.46, "highest_NQR_line_MHz": 1.18}, "Cl1": {"Vzz_1e21_V_per_m2": 10.4, "asymmetry": 0.31, "Vzz_axis": "towards a neighbouring Sn", "isotope": "35Cl", "quadrupole_coupling_size_MHz": 20.5, "highest_NQR_line_MHz": 10.4}, "Cl2": {"Vzz_1e21_V_per_m2": 9.8, "asymmetry": 0.63, "Vzz_axis": "towards a neighbouring Sn", "isotope": "35Cl", "quadrupole_coupling_size_MHz": 19.4, "highest_NQR_line_MHz": 10.3}}}, "structure": {"cell": {"a": 4.698, "b": 6.06, "c": 13.56, "alpha": 80.92, "beta": 88.99, "gamma": 89.78}, "sites": [["Sn", "2i", 0.1853, 0.4382, 0.3664], ["Sn", "2i", 0.2114, 0.7573, 0.0688], ["H", "2i", 0.0296, 0.9669, 0.7137], ["H", "2i", 0.3541, -0.0123, 0.6431], ["H", "2i", 0.3454, 0.8453, 0.7696], ["C", "2i", 0.2602, 0.9843, 0.7174], ["P", "2i", 0.3293, 0.2406, 0.7602], ["O", "2i", 0.2052, 0.2334, 0.866], ["O", "2i", 0.2201, 0.436, 0.685], ["O", "2i", 0.3428, 0.7265, 0.2318], ["Cl", "2i", 0.2094, 0.333, 0.1029], ["Cl", "2i", 0.2203, 0.749, 0.4703]], "relaxed_in": "r²SCAN+rVV10", "starting_structure": "a measured one from the Crystallography Open Database"}, "ground_state": {"method": "r²SCAN+rVV10", "program": "dft", "energy_above_hull_meV_per_atom": 0, "magnetic_order": "none"}, "notes_on_the_results": {"notes": ["By Löwdin's projections, Cl1's p orbital along the axis of Vzz holds 1.69 electrons, and the two across it 1.90 each on average; Cl2's p orbital along the axis of Vzz holds 1.69 electrons, and the two across it 1.89 each on average. These counts move charge from anions to cations, so they compare only between sites with like neighbours, and to about 0.03 electron. In our tests such counts followed large changes of a gradient, but not always those of about 10%.", "Where the asymmetry is near 1, Vzz's sign and axis say little."]}, "run_times": {"this_property": ["r²SCAN+rVV10 single point with electric field gradients (24 atoms, 96 k-points): 13 s on 16 vCPUs (AMD EPYC).", "r²SCAN+rVV10 single point (24 atoms, 96 k-points): 29 s on 16 vCPUs (AMD EPYC).", "Together these used 11 vCPU-minutes."]}}